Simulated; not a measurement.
{"material": "amorphous SiO₂/largely crystalline HfO₂ with an oxide layer of Ge, at 10.9×10¹⁴ cations/cm²", "family": "thinner and thicker dipole layers between amorphous silica and largely crystalline hafnia", "design": {"dopant": "Ge", "codopant": null, "share": 50, "cations": 12}, "added_cations_1e14_per_cm2": {"Ge": 10.88}, "method": "Learned potentials made this structure. NEP89 quenched the two films, and PET-MAD relaxed them, and then, with every mass set to 25 u, melted the middle of the stack at 5000 K, held it at 3200 K for 4.5 ps, cooled it to 1400 K in 9 ps and then to 100 K, and relaxed it. r²SCAN at 500 eV (PAW, Γ point, dipole correction) then relaxed it for up to 12 steps, towards 0.12 eV/Å. Atoms tagged 0 stayed where the potentials put them, and those tagged 2 moved as one body. The undoped stacks' and crystalline oxides' values were calculated beforehand in the DFT code, with the same PAW files. A threshold shift is the vacuum step of a blank, which is the same stack with a layer of HfO₂, less this stack's. The blank's layer has as many cations as this one. What HSE06 adds to the blank is taken from a blank with eight. No cell was tested for whether bonds still join the silica to the hafnia.", "check_against_measurements": "At this dose the method failed its check. With La, Al and Y, mean shifts from the blank were 0.37 V off, where predicting no shift gives 0.29, though the three came out in the measured order. From the stack with no layer, which wasn't the check's zero, they were 0.20 V off. The measured values were interpolated or scaled from other doses, and the other elements and quantities are unchecked at this one. No measured shift was compared for Ge.", "limits": "There is no silicon channel, gate metal or fixed charge, and the layer was put at the interface by hand. The potentials have no explicit long-range electrostatics. PET-MAD's energies favour large dipoles more than r²SCAN's do, so it probably exaggerates differences between layers. The slab's free faces can set its gap. The melt's height is fixed by an assumed volume for each oxide, which the added thickness mostly repeats.", "note": "This is one small glass. Its step scatters from glass to glass by 0.6 to 1.2 V, depending on the layer, so only the mean of many is a prediction. A state's shares are as the DFT code divides it among the atoms, and another division would give other shares.", "zero_of_the_shifts": "The blank only adds HfO₂ to HfO₂, which should shift nothing, yet its vacuum step lies 0.41 ± 0.05 V from that of the stack with no layer, for an unknown cause. So the zero of these shifts is unsure by about that much, and those from the blank were mostly more negative than the measured ones. This layer's mean shift is negative from the blank and positive from the stack with no layer, so the calculation doesn't show which way it moves a threshold.", "threshold_shift_of_all_cells_V": {"mean": -0.323, "standard_error": 0.074, "cells": 127, "mean_from_the_stack_with_no_layer": 0.088}, "r2SCAN": {"vacuum_step_hafnia_less_silica_eV": -1.722, "slab_gap_eV": 3.553, "highest_filled_state_shares": {"O": 0.96, "Si": 0.0, "Hf": 0.01, "Ge": 0.03}, "lowest_empty_state_shares": {"O": 0.6, "Si": 0.03, "Hf": 0.13, "Ge": 0.24}, "threshold_shift_V": -0.034, "largest_force_left_eV_per_angstrom": 0.116, "dopants": {"Ge": {"effective_coordination_number": 4.1, "oxygen_bond_angstrom": 1.758, "share_of_its_oxygens_on_Si": 0.39, "share_of_its_oxygens_on_Hf": 0.46}}, "Si_O_Si_bridges": 38, "oxygens_on_one_Si": 20, "O_O_bonds": 0}, "structure_from_the_learned_potentials": {"cell_angstrom": [10.5, 10.5, 30.0], "elements": "O O O O O O O O O Si O O Si Si O Si Si Si O O O O O O O Si O O O O O Si O O O O O O O O O O Si Si Si O Si O O O Si O O O Si Si O O Si Si Si O Si O Si Si O O Si O Si Si O Hf O O Hf Hf Hf O O Hf Hf O O O O Hf O O O O Hf Hf Hf Hf Hf O O O O Hf Hf O O O Hf O Hf O O O Hf Hf O O Hf O O Hf O Hf O O O Hf Hf O O O O O O Hf O O O O O O O O O O O O O O O O Ge O O Ge Ge O Ge O O O O Ge Ge Ge O Ge O O Ge O O O O O Ge Ge O O O Ge", "tags": "011011101101010001010010001001110010000111001101111111010001000001001111211122121221111211221111112221122222122211212222221212211111221222121111111111111111111111111111111111111111", "positions_angstrom": [[2.528, 2.356, 7.583], [2.388, 7.463, 10.745], [9.573, 0.829, 10.168], [9.384, 2.866, 5.31], [3.102, 4.886, 10.827], [1.521, 2.63, 9.936], [1.154, 6.845, 15.188], [5.701, 1.542, 7.968], [4.786, 1.291, 10.296], [2.191, 8.486, 9.516], [9.777, 0.232, 5.58], [2.507, 6.135, 13.007], [1.121, 2.605, 8.357], [0.086, 6.555, 17.995], [4.651, 5.591, 5.041], [5.046, 5.304, 8.195], [5.757, 1.38, 6.356], [9.837, 9.807, 9.622], [10.267, 6.33, 7.396], [8.982, 9.214, 14.369], [6.161, 8.542, 7.698], [0.676, 4.146, 8.201], [4.601, 9.796, 12.115], [8.3, 8.687, 6.029], [2.06, 7.514, 8.181], [2.782, 2.344, 5.965], [7.182, 2.28, 10.026], [6.246, 7.569, 5.255], [6.214, 5.723, 7.163], [0.902, 9.432, 9.689], [3.39, 9.59, 9.598], [9.511, 4.873, 11.164], [2.756, 3.814, 5.277], [6.211, 10.37, 5.881], [8.976, 3.422, 11.673], [10.495, 1.789, 7.516], [9.468, 9.701, 8.035], [2.093, 6.323, 5.872], [4.251, 1.66, 5.742], [5.839, 9.204, 10.037], [2.218, 2.835, 12.29], [7.306, 7.122, 9.79], [6.706, 8.83, 6.201], [8.045, 3.649, 5.897], [4.617, 10.174, 10.506], [8.243, 3.88, 16.182], [3.29, 5.213, 5.859], [8.885, 6.249, 11.775], [3.471, 8.883, 17.578], [4.878, 6.677, 9.087], [3.222, 6.36, 11.568], [5.368, 3.922, 9.083], [9.119, 8.731, 10.6], [0.34, 5.143, 17.089], [1.117, 7.121, 6.91], [7.849, 5.224, 15.315], [1.428, 1.684, 5.316], [7.371, 4.934, 5.069], [9.78, 4.975, 8.162], [1.872, 3.796, 11.046], [6.162, 5.963, 5.558], [6.855, 2.518, 5.92], [9.676, 9.382, 6.464], [8.59, 4.231, 7.337], [10.389, 1.69, 5.884], [6.029, 7.865, 9.14], [3.717, 4.89, 7.389], [0.492, 8.458, 6.219], [8.135, 7.557, 11.128], [9.173, 5.107, 9.609], [5.715, 2.325, 9.37], [0.56, 1.226, 15.549], [3.506, 9.059, 24.959], [4.357, 1.891, 17.838], [10.42, 5.479, 21.391], [3.588, 5.376, 21.236], [1.758, 2.659, 24.529], [1.758, 7.908, 24.527], [0.658, 3.407, 18.369], [7.009, 6.618, 24.896], [3.509, 10.495, 21.34], [3.507, 5.244, 23.429], [5.258, 7.907, 24.528], [0.006, 8.001, 21.01], [4.934, 3.972, 16.825], [6.578, 1.996, 17.809], [9.452, 6.033, 18.998], [0.011, 10.494, 23.428], [6.098, 9.196, 17.124], [4.956, 3.535, 19.462], [0.005, 3.809, 24.953], [5.256, 9.374, 23.14], [1.957, 1.189, 20.776], [5.615, 1.748, 20.954], [3.762, 9.434, 19.43], [7.018, 9.844, 18.867], [5.117, 6.882, 20.789], [0.045, 0.198, 21.295], [0.008, 6.62, 24.895], [3.509, 1.369, 24.902], [1.758, 4.123, 23.137], [7.492, 8.698, 15.608], [4.37, 9.458, 15.954], [8.76, 9.378, 23.136], [1.76, 1.396, 22.947], [8.761, 6.649, 22.941], [8.758, 2.657, 24.522], [0.008, 9.061, 24.953], [8.976, 1.939, 20.73], [7.005, 3.808, 24.948], [5.254, 1.395, 22.941], [7.009, 1.368, 24.892], [8.838, 6.621, 20.788], [1.602, 6.621, 20.724], [5.258, 6.646, 22.944], [6.936, 5.983, 21.146], [5.256, 2.658, 24.522], [8.757, 4.126, 23.134], [8.763, 1.398, 22.94], [0.007, 5.243, 23.427], [1.76, 6.645, 22.944], [7.008, 10.491, 23.426], [0.467, 2.501, 20.239], [3.508, 3.81, 24.955], [8.725, 0.419, 19.535], [7.007, 5.243, 23.427], [3.508, 10.492, 23.433], [6.858, 0.25, 21.291], [1.36, 7.1, 18.775], [4.67, 6.168, 18.924], [5.243, 0.556, 19.223], [7.233, 2.85, 20.888], [1.76, 9.372, 23.135], [8.759, 7.91, 24.524], [3.248, 7.888, 20.667], [3.507, 6.618, 24.899], [0.008, 1.368, 24.899], [5.255, 4.124, 23.133], [3.999, 6.101, 15.388], [7.008, 9.059, 24.952], [5.642, 8.589, 19.839], [3.378, 2.615, 21.093], [0.613, 4.781, 11.349], [9.125, 3.002, 18.78], [1.906, 1.442, 14.656], [4.136, 0.886, 16.246], [2.755, 3.158, 18.341], [7.163, 8.152, 12.276], [1.7, 4.798, 19.704], [4.08, 3.364, 14.254], [9.849, 9.458, 20.167], [4.708, 6.935, 11.986], [7.543, 6.666, 15.95], [4.873, 4.622, 15.132], [7.754, 3.259, 17.732], [6.483, 4.791, 14.485], [2.406, 2.95, 13.985], [0.689, 10.187, 16.065], [1.35, 4.078, 14.759], [8.494, 9.673, 17.261], [7.008, 0.205, 15.038], [3.238, 4.006, 20.014], [5.484, 8.371, 12.714], [8.462, 1.836, 11.106], [9.273, 5.358, 14.48], [0.321, 5.342, 15.254], [0.443, 9.68, 18.805], [0.542, 2.202, 16.848], [5.48, 4.827, 18.301], [10.057, 7.66, 16.951], [5.688, 8.441, 14.47], [9.726, 1.459, 14.65], [7.966, 0.886, 12.46], [3.11, 8.659, 14.584], [2.739, 6.998, 14.504], [8.437, 0.384, 14.084], [2.772, 0.726, 18.991], [7.171, 4.82, 18.37], [8.318, 8.504, 19.922], [10.231, 9.377, 17.231]]}, "structure_after_r2SCAN": {"cell_angstrom": [10.5, 10.5, 30.0], "elements": "O O O O O O O O O Si O O Si Si O Si Si Si O O O O O O O Si O O O O O Si O O O O O O O O O O Si Si Si O Si O O O Si O O O Si Si O O Si Si Si O Si O Si Si O O Si O Si Si O Hf O O Hf Hf Hf O O Hf Hf O O O O Hf O O O O Hf Hf Hf Hf Hf O O O O Hf Hf O O O Hf O Hf O O O Hf Hf O O Hf O O Hf O Hf O O O Hf Hf O O O O O O Hf O O O O O O O O O O O O O O O O Ge O O Ge Ge O Ge O O O O Ge Ge Ge O Ge O O Ge O O O O O Ge Ge O O O Ge", "tags": "011011101101010001010010001001110010000111001101111111010001000001001111211122121221111211221111112221122222122211212222221212211111221222121111111111111111111111111111111111111111", "positions_angstrom": [[2.528, 2.356, 7.583], [2.306, 7.397, 10.746], [9.494, 0.805, 10.187], [9.384, 2.866, 5.31], [3.013, 4.802, 10.928], [1.48, 2.6, 9.942], [0.711, 6.826, 15.085], [5.701, 1.542, 7.968], [4.705, 1.278, 10.274], [2.118, 8.446, 9.538], [9.777, 0.232, 5.58], [2.307, 6.103, 13.03], [1.121, 2.605, 8.357], [-0.37, 6.563, 18.019], [4.651, 5.591, 5.041], [5.046, 5.304, 8.195], [5.757, 1.38, 6.356], [9.761, 9.779, 9.645], [10.267, 6.33, 7.396], [8.641, 9.212, 14.46], [6.161, 8.542, 7.698], [0.676, 4.146, 8.201], [4.469, 9.756, 12.096], [8.3, 8.687, 6.029], [2.06, 7.514, 8.181], [2.782, 2.344, 5.965], [7.107, 2.26, 10.046], [6.246, 7.569, 5.255], [6.214, 5.723, 7.163], [0.809, 9.349, 9.756], [3.294, 9.57, 9.6], [9.409, 4.864, 11.152], [2.756, 3.814, 5.277], [6.211, 10.37, 5.881], [8.887, 3.404, 11.66], [10.495, 1.789, 7.516], [9.468, 9.701, 8.035], [2.093, 6.323, 5.872], [4.251, 1.66, 5.742], [5.747, 9.197, 10.03], [1.914, 2.771, 12.353], [7.226, 7.11, 9.81], [6.706, 8.83, 6.201], [8.045, 3.649, 5.897], [4.522, 10.162, 10.496], [7.81, 3.86, 16.298], [3.29, 5.213, 5.859], [8.784, 6.234, 11.785], [3.072, 8.865, 17.604], [4.834, 6.678, 9.069], [3.088, 6.299, 11.622], [5.339, 3.922, 9.09], [8.985, 8.743, 10.63], [-0.096, 5.163, 17.107], [1.117, 7.121, 6.91], [7.439, 5.185, 15.399], [1.428, 1.684, 5.316], [7.371, 4.934, 5.069], [9.78, 4.975, 8.162], [1.748, 3.751, 11.084], [6.162, 5.963, 5.558], [6.855, 2.518, 5.92], [9.676, 9.382, 6.464], [8.59, 4.231, 7.337], [10.389, 1.69, 5.884], [5.975, 7.866, 9.133], [3.717, 4.89, 7.389], [0.492, 8.458, 6.219], [8.021, 7.55, 11.16], [9.128, 5.12, 9.592], [5.654, 2.318, 9.37], [0.143, 1.244, 15.646], [2.947, 9.023, 25.024], [3.823, 1.846, 17.908], [9.859, 5.44, 21.447], [3.047, 5.332, 21.314], [1.198, 2.623, 24.593], [1.199, 7.872, 24.591], [0.112, 3.431, 18.456], [6.45, 6.582, 24.96], [2.963, 10.456, 21.4], [2.947, 5.208, 23.493], [4.698, 7.871, 24.592], [-0.542, 7.954, 21.076], [4.419, 3.928, 16.909], [6.068, 1.974, 17.903], [8.985, 6.036, 19.014], [-0.548, 10.458, 23.493], [5.69, 9.144, 17.136], [4.432, 3.476, 19.552], [-0.554, 3.773, 25.017], [4.697, 9.338, 23.204], [1.418, 1.15, 20.823], [5.063, 1.698, 21.02], [3.23, 9.387, 19.475], [6.498, 9.801, 18.91], [4.574, 6.851, 20.857], [-0.513, 0.159, 21.375], [-0.551, 6.584, 24.96], [2.95, 1.333, 24.966], [1.199, 4.087, 23.202], [7.138, 8.673, 15.652], [3.984, 9.433, 15.984], [8.2, 9.342, 23.2], [1.2, 1.36, 23.012], [8.202, 6.613, 23.006], [8.198, 2.621, 24.586], [-0.551, 9.025, 25.018], [8.437, 1.898, 20.804], [6.445, 3.771, 25.013], [4.695, 1.359, 23.006], [6.449, 1.332, 24.957], [8.299, 6.563, 20.818], [1.065, 6.585, 20.789], [4.698, 6.61, 23.008], [6.389, 5.946, 21.207], [4.696, 2.622, 24.587], [8.198, 4.09, 23.198], [8.204, 1.362, 23.004], [-0.552, 5.207, 23.491], [1.201, 6.609, 23.008], [6.448, 10.455, 23.491], [-0.06, 2.458, 20.304], [2.948, 3.774, 25.019], [8.18, 0.376, 19.616], [6.447, 5.207, 23.491], [2.948, 10.456, 23.497], [6.301, 0.206, 21.37], [0.888, 7.093, 18.841], [4.099, 6.08, 19.022], [4.724, 0.498, 19.276], [6.688, 2.794, 20.974], [1.201, 9.336, 23.2], [8.2, 7.874, 24.588], [2.718, 7.85, 20.735], [2.948, 6.582, 24.963], [-0.551, 1.332, 24.963], [4.696, 4.088, 23.197], [3.555, 6.076, 15.506], [6.449, 9.023, 25.017], [5.113, 8.528, 19.864], [2.815, 2.58, 21.161], [0.512, 4.774, 11.324], [8.59, 2.992, 18.888], [1.492, 1.442, 14.756], [3.706, 0.851, 16.308], [2.227, 3.15, 18.423], [7.006, 8.1, 12.305], [1.148, 4.772, 19.792], [3.692, 3.328, 14.336], [9.3, 9.419, 20.243], [4.565, 6.869, 12.038], [7.199, 6.645, 16.013], [4.436, 4.603, 15.225], [7.239, 3.241, 17.813], [6.051, 4.778, 14.604], [2.022, 2.922, 14.05], [0.292, 10.219, 16.192], [0.974, 4.072, 14.81], [8.06, 9.676, 17.332], [6.623, 0.188, 15.018], [2.702, 3.976, 20.075], [5.317, 8.326, 12.718], [8.371, 1.803, 11.124], [8.844, 5.254, 14.527], [-0.095, 5.318, 15.27], [-0.055, 9.659, 18.924], [0.074, 2.228, 16.935], [4.95, 4.766, 18.391], [9.668, 7.689, 16.968], [5.378, 8.391, 14.481], [9.328, 1.471, 14.733], [7.803, 0.852, 12.45], [2.735, 8.629, 14.636], [2.355, 6.971, 14.533], [8.089, 0.37, 14.12], [2.258, 0.69, 19.037], [6.642, 4.808, 18.444], [7.781, 8.452, 19.976], [9.796, 9.4, 17.314]]}, "run_times": ["melt and quench of 2 cells with the learned potential PET-MAD, 64 runs (180 atoms): 3,212 to 9,440 s each on 4 vCPUs (AMD EPYC, Intel Xeon).", "r²SCAN relaxation, 128 runs (180 atoms): 86 to 940 s each on 16 vCPUs (AMD EPYC, Intel Xeon).", "HSE06 single point, 4 runs (180 atoms): 495 to 1,134 s each on 16 vCPUs (AMD EPYC)."]}